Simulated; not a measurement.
{"formula": "CuV2S4", "space_group": "Fd-3m", "property": "a calculation that gave no result", "of": {"calculation": "small strains"}, "method": {"name": "small strains, for the crystal as relaxed in r²SCAN", "program": "The DFT code for the ground state"}, "notes": ["The remaining notes are on the crystal's structure and ground state.", "A real form can lie above another if it is made at high pressure or temperature. DFT can also misrank two forms, as r²SCAN puts rutile above anatase, and hcp Co above bcc.", "Without a U, r²SCAN can turn an insulating sulfide or selenide with moments into a metal, as r²SCAN did GaV₄S₈ in our tests, though most such metals had no gap in HSE06 either.", "r²SCAN can give a metal moments that are too large, or that the real one lacks, and can choose the wrong order."], "caution": "The crystal's structure or ground state is in some doubt; see the notes after the results.", "structure": {"origin_choice": 2, "cell": {"a": 9.857}, "sites": [["Cu", "8a", 0.125, 0.125, 0.125], ["V", "16d", 0.5, 0.5, 0.5], ["S", "32e", 0.2557, 0.2557, 0.2557]], "relaxed_in": "r²SCAN", "starting_structure": "a calculated one from the Materials Project"}, "ground_state": {"method": "r²SCAN", "program": "dft", "energy_above_hull_meV_per_atom": 20, "magnetic_order": "ferromagnetic"}, "notes_on_the_results": {"notes": ["A strained cell's electrons did not reach self-consistency.", "The remaining notes are on the crystal's structure and ground state.", "Another structure of this formula, one from the Materials Project in space group F-43m, lies 7 meV per atom below the crystal.", "The V ions lie on a symmetry axis and, by a rough count from the net moment, may have their d level partly filled, and no run started from a Jahn–Teller distortion that alternates from ion to ion. So r²SCAN could have missed a gap that needs such a distortion, or an order of the orbitals or charges."]}, "run_times": {"this_calculation": ["r²SCAN relaxation in a fixed cell for the elastic constants, with its SCF unconverged, 4 runs (14 atoms, 9×9×9 k-mesh, spin-polarised): 3.3 to 8.0 min each on 16 vCPUs (AMD EPYC), summing to 23 min."]}}